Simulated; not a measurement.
{"formula": "Pd2CuSn", "space_group": "Pmmn", "property": "Mössbauer parameters", "of": {"nucleus": "119Sn"}, "method": {"name": "r²SCAN", "program": "dft", "known_error": "In our tests its isomer shifts missed 27 measured ones by 0.12 mm/s on average, and its splittings were typically a quarter off, and too large for tin(II)."}, "notes": ["The parameters are for atoms at rest. Velocities are for the γ ray of 23.87 keV. The splitting has the sign of eQVzz, for the excited level's tabulated quadrupole moment Q of −132 mb (Stone, IAEA, INDC(NDS)-0833, 2021).", "The isomer shift is against CaSnO₃ or SnO₂, from the density at the nucleus by a straight line that is fitted to the measured shifts of 27 sites. How well it ranks similar crystals hasn't been tested.", "Spin–orbit coupling is left out, which can move the gradients at and beside Sn. In our tests it moved some heavy elements' by next to nothing, and Bi's in Bi₂Se₃ by over half."], "values": {"sites": {"Sn": {"isomer_shift_mm_per_s": 1.41, "quadrupole_splitting_mm_per_s": -0.29, "Vzz_1e21_V_per_m2": 3.45, "asymmetry": 0.02, "Vzz_axis": "along b (towards a neighbouring Cu)"}}}, "structure": {"origin_choice": 2, "cell": {"a": 4.576, "b": 5.754, "c": 4.663}, "sites": [["Pd", "4e", 0.25, 0.0003, 0.2055], ["Cu", "2a", 0.25, 0.25, 0.7099], ["Sn", "2b", 0.25, 0.75, 0.7037]], "relaxed_in": "r²SCAN", "starting_structure": "a calculated one from the Alexandria database"}, "ground_state": {"method": "r²SCAN", "program": "dft", "energy_above_hull_meV_per_atom": 10, "magnetic_order": "none"}, "notes_on_the_results": {"notes": ["By Löwdin's projections, Sn's valence shell holds 1.37 s and 2.92 p electrons, of which the p orbital along the axis of Vzz holds 0.94 electrons, and the two across it 0.99 each on average. These counts move charge from anions to cations, so they compare only between sites with like neighbours, and to about 0.03 electron. In our tests an imbalance of under 0.2 electron followed the gradient poorly. In a few test crystals an s electron was worth about +3.6 mm/s of shift, and a p electron −0.4."]}, "run_times": {"this_property": ["r²SCAN single point with electric field gradients, 2 runs (8 atoms): 9 s (1,440 k-points) and 52 s (3,120 k-points) on 16 vCPUs.", "r²SCAN single point (8 atoms, 756 k-points): 80 s on 4 vCPUs (Intel Xeon).", "Together these used 22 vCPU-minutes."]}}